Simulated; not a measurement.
{"formula": "BaYS2", "space_group": "R3m", "property": "electric field gradients and quadrupole couplings", "method": {"name": "r²SCAN+rVV10", "program": "dft", "known_error": "In our tests on 74 crystals, 83 quadrupole couplings of various elements lay typically 10% from the measured ones, and within 25% four times in five, though small ones can be far off."}, "notes": ["The gradients are for atoms at rest. Vzz is the tensor's principal value of largest size. A coupling is the size of eQVzz/h, for the isotope's tabulated quadrupole moment Q (Stone, IAEA, INDC(NDS)-0833, 2021). A site's number counts its element's sites in the structure's order."], "caution": "Some of these results are doubtful; see the notes after them.", "structure": {"cell": {"a": 4.016, "c": 22.144}, "sites": [["Ba", "3a", 0, 0, 0], ["Y", "3a", 0, 0, 0.173], ["S", "3a", 0, 0, 0.574], ["S", "3a", 0, 0, 0.7678]], "relaxed_in": "r²SCAN+rVV10", "starting_structure": "a calculated one from the Alexandria database"}, "values": {"sites": {"Ba": {"Vzz_1e21_V_per_m2": -13.5, "asymmetry": 0.0, "isotope": "137Ba", "quadrupole_coupling_size_MHz": 77.2, "highest_NQR_line_MHz": 38.6}, "Y": {"Vzz_1e21_V_per_m2": 0.34, "asymmetry": 0.0}, "S1": {"Vzz_1e21_V_per_m2": 0.19, "asymmetry": 0.0, "Vzz_axis": "along c", "isotope": "33S", "quadrupole_coupling_size_MHz": 0.326, "highest_NQR_line_MHz": 0.163}, "S2": {"Vzz_1e21_V_per_m2": 0.53, "asymmetry": 0.0, "Vzz_axis": "along c", "isotope": "33S", "quadrupole_coupling_size_MHz": 0.881, "highest_NQR_line_MHz": 0.441}}}, "ground_state": {"method": "r²SCAN+rVV10", "program": "dft", "energy_above_hull_meV_per_atom": 86, "magnetic_order": "none"}, "notes_on_the_results": {"notes": ["By Löwdin's projections, S1's p orbital along the axis of Vzz holds 1.57 electrons, and the two across it 1.58 each on average; S2's p orbital along the axis of Vzz holds 1.59 electrons, and the two across it 1.61 each on average. These counts move charge from anions to cations, so they compare only between sites with like neighbours, and to about 0.03 electron. In our tests an imbalance of under 0.2 electron followed the gradient poorly.", "At Ba and Y, a coarser mesh of k-points may change the gradient by up to a quarter, or by 0.04 × 10²¹ V/m² where it is small.", "The remaining notes are on the crystal's structure and ground state.", "Another structure of this formula, one from Alexandria in space group R-3m, lies 78 meV per atom below the crystal."]}, "run_times": {"this_property": ["r²SCAN+rVV10 single point with electric field gradients, 2 runs (4 atoms): 15 s (4,000 k-points) and 29 s (10,800 k-points) on 16 vCPUs (Intel Xeon).", "r²SCAN+rVV10 single point (4 atoms, 2,646 k-points): 27 s on 4 vCPUs (Intel Xeon).", "Together these used 14 vCPU-minutes."]}}